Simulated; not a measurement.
{"formula": "K3PdH5", "space_group": "P4/mbm", "property": "refractive index and optical absorption", "method": {"name": "r²SCAN by independent particles, moved to HSE06's gap, without excitons, local fields, phonons or spin–orbit coupling", "program": "dft", "known_error": "In our tests on 54 crystals with direct gaps over 1.2 eV, it missed the refractive index measured below the gap by 3% on average, while Abbe numbers were about a quarter too high, and absorption near the edge was often only half the measured."}, "notes": ["The onsets share the error of HSE06's gap. In our tests on nine compounds of Pd, Pt or Ir without moments, none an oxide, fluoride or chloride, HSE06 missed the measured gap by 0.3 eV on average, either way.", "The remaining notes are on the crystal's structure and ground state.", "The gap in r²SCAN is typically 20 to 30% too narrow, by our tests."], "structure": {"cell": {"a": 7.347, "c": 5.788}, "sites": [["K", "2a", 0, 0, 0], ["K", "4h", 0.1833, 0.6833, 0.5], ["Pd", "2d", 0, 0.5, 0], ["H", "2b", 0, 0, 0.5], ["H", "8k", 0.3869, 0.8869, 0.1987]], "relaxed_in": "r²SCAN", "starting_structure": "a measured one, of the deuterated compound, from the Crystallography Open Database"}, "values": {"refractive_index_at_long_wavelengths": 1.75, "electronic_permittivity": 3.07, "refractive_index_at_589_nm": 1.81, "refractive_index_at_589_nm_by_polarisation": {"across c": 1.8, "along c": 1.83}, "birefringence_at_long_wavelengths": 0.028, "birefringence_at_589_nm": 0.026, "abbe_number": 19, "onset_of_direct_absorption_at_1_per_μm_eV": 4.18, "onset_above_band_gap_eV": 0.05, "onset_of_direct_absorption_at_10_per_μm_eV": 4.73, "direct_absorption_at_589_nm_per_μm": 0, "efficiency_of_an_ideal_solar_cell_0.5_μm_thick_by_direct_absorption_percent": 0.0}, "ground_state": {"method": "r²SCAN", "program": "dft", "energy_above_hull_meV_per_atom": 0, "magnetic_order": "none"}, "notes_on_the_results": {"notes": ["Every transition is moved up by 0.80 eV, which makes the least direct gap 4.14 eV, as in HSE06. That is also its band gap.", "The transition across r²SCAN's least direct gap, at Z, is weak: its Kane energy 2|p|²/m is 0.79 eV, as a mean over polarisations (1.2 across c and 0.00 along c). That is summed over the 2 transitions within about 0.03 eV of the lowest. The first transition at that point whose mean Kane energy is 1 eV or more lies 1.18 eV higher.", "Some polarisation reaches 1 per μm at 4.16 eV, and at 4.54 eV all of them do, a spread of 0.38 eV. By axis, it is first reached at 4.16 eV across c and 4.54 eV along c.", "Up to 11 eV, the mean ε₂, smoothed, has peaks of 5.9 at 6.2 eV, 2.3 at 7.6 eV and 2.2 at 9.2 eV."]}, "run_times": {"this_property": ["HSE06 single point with band energies (18 atoms, 16 k-points, bands at 1 k-point): 13 s on 16 vCPUs (AMD EPYC).", "r²SCAN single point with independent-particle optics, 2 runs (18 atoms, 48 k-points): 10 s (1 k-point for the optics, 41 empty bands) and 2.2 min (73 empty bands) on 4 vCPUs (AMD EPYC).", "Together these used 13 vCPU-minutes."]}}